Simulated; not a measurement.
{"material": "amorphous Si₈₇N₁₃ at 2.433 g/cm³", "family": "covalent amorphous films", "design": {"base": "Si", "second": "N", "second_percent": 13, "third": null, "third_percent": 0, "fourth": null, "fourth_percent": 0, "packing": 100}, "nominal_atomic_percent": {"N": 13.0, "Si": 87.0}, "method": "One cell of this glass, which learned potentials quenched from the melt and DFT then relaxed. One cell's values scatter about the glass's. Springs hindered gas molecules from forming while it was hot, and where there is Si they also hinder any O from bonding to C or H. The density is an input. So fast a quench leaves far more dangling bonds than a real film has, and the composition may really crystallise or unmix. VASP then calculated the cells in r²SCAN+rVV10 at one k-point, without spin. A cell counts as relaxed if no force is over 0.15 eV/Å. A learned potential proposes how the ions follow a strain or a field, and directions in which it slides are pinned. That can leave one cell's modulus a fifth too high. The moduli are Voigt's averages, an upper bound. Neighbours are counted within 0.4 Å of the sum of their covalent radii but not across four-membered rings, and their means are over the atoms other than hydrogen. The mean bond length averages each kind of bond's median, and leaves out bonds to hydrogen. The formation energy is from the elements' crystals and molecules, whose runs had their own cutoff and k-meshes, with no correction. The electrons' responses are plain r²SCAN's. The spectrum is of independent electrons on a finer mesh, with the empty bands raised by HSE06's shift. The index is at 633 nm, from ε∞ in a finite field, with that spectrum's dispersion. A defect's absorption can pull a cell's index below √ε∞.", "check_against_measurements": {"summary": "Against measurements on deposited films, at their measured densities, this method's mean error, and its root-mean-square error in a change, were: Young's modulus 15% high and 31% (9 cases, and 4 with no value); index 31% high and 76% (10 cases, and 7 with no value); dielectric constant κ 4% low and 23% (13 cases, and 1 with no value). Over amorphous materials of all sorts, they were 1% high and 2% for 50 bond lengths, and 1% high and 13% for 53 coordination numbers. The index did no better than predicting no change. No formation energy or thermal conductivity was compared.", "properties": {"Young's modulus": {"bar": "missed, with an error in a change of 31%, against a bar of 22% and 143% for predicting no change", "least_change_taken_as_resolved": "37%"}, "dielectric constant κ": {"bar": "missed, with an error in a change of 23%, against a bar of 15% and 40% for predicting no change", "least_change_taken_as_resolved": "27%"}, "mean bond length": {"bar": "missed, with an error in a change of 2.7% among films, against a bar of 2% and 22% for predicting no change", "least_change_taken_as_resolved": "4%"}, "mean coordination number": {"bar": "missed, with an error in a change of 13% (15% among films), against a bar of 10% and 69% for predicting no change", "least_change_taken_as_resolved": "17%"}}, "failed": {"refractive index": "an error in a change of 76%, against a bar of 3.5% and 18% for predicting no change"}}, "atoms_in_the_cell": {"N": 12, "Si": 85}, "density_g_per_cm3": 2.433, "youngs_modulus_gpa": 120.699, "mean_coordination": 3.835, "mean_bond_length_angstrom": 2.241, "formation_energy_ev_per_atom": 0.031, "pressure_gpa": 0.243, "bulk_modulus_gpa": 85.074, "shear_modulus_gpa": 47.762, "failures": [], "structure_from_the_learned_potential": {"cubic_cell_side_angstrom": 12.037, "positions_angstrom": {"N": [[0.537, 10.756, 1.23], [1.414, 1.444, 1.275], [3.432, 5.372, 2.357], [1.758, 12.001, 3.607], [4.639, 4.932, 9.559], [3.979, 1.41, 2.537], [1.045, 4.152, 1.718], [2.703, 7.54, 0.726], [2.762, 4.977, 11.639], [10.889, 2.569, 1.897], [0.977, 6.594, 2.89], [0.149, 3.005, 11.361]], "Si": [[3.907, 1.793, 11.082], [10.122, 1.601, 4.98], [4.877, 2.536, 3.556], [6.467, 6.01, 4.0], [10.191, 4.073, 2.488], [8.019, 6.848, 2.497], [6.622, 7.609, 11.043], [6.222, 1.343, 11.585], [0.335, 9.236, 9.917], [11.488, 4.588, 8.553], [10.528, 8.052, 10.761], [6.021, 3.432, 6.672], [6.278, 10.252, 2.158], [1.403, 10.438, 11.731], [3.315, 4.038, 10.285], [5.026, 4.717, 2.639], [2.661, 5.071, 6.732], [7.989, 7.942, 7.457], [1.923, 11.874, 8.178], [11.626, 7.329, 2.159], [7.091, 0.345, 1.523], [3.09, 2.034, 1.201], [0.173, 10.253, 5.77], [5.07, 9.324, 10.69], [6.209, 3.979, 0.659], [5.44, 7.867, 4.999], [11.922, 10.631, 8.086], [2.021, 6.567, 11.462], [0.111, 2.186, 5.913], [6.438, 11.266, 10.366], [2.135, 0.272, 10.488], [9.47, 9.479, 0.37], [9.381, 6.596, 5.962], [8.805, 3.305, 4.124], [8.353, 4.897, 1.229], [0.746, 0.157, 2.221], [3.473, 11.982, 3.346], [8.299, 2.127, 10.71], [1.582, 7.125, 7.122], [8.091, 10.261, 7.234], [0.073, 1.524, 10.405], [8.786, 10.826, 10.519], [11.728, 6.445, 11.964], [0.365, 4.964, 3.076], [9.994, 0.659, 11.255], [11.362, 9.671, 1.891], [9.865, 7.482, 3.784], [7.117, 1.849, 3.334], [0.746, 1.878, 8.139], [3.995, 10.035, 2.246], [8.545, 7.414, 9.634], [2.154, 9.003, 5.799], [1.757, 3.899, 8.516], [7.433, 8.512, 1.04], [11.572, 6.005, 6.719], [3.445, 8.449, 3.911], [6.072, 11.366, 8.015], [8.08, 5.138, 9.339], [7.835, 4.737, 5.628], [7.951, 0.791, 5.254], [4.856, 5.132, 7.804], [9.356, 11.851, 1.261], [5.619, 7.375, 7.312], [4.29, 2.063, 5.749], [0.777, 4.392, 5.35], [6.035, 5.267, 10.602], [3.265, 9.136, 0.264], [8.489, 10.619, 5.004], [0.322, 2.761, 1.031], [4.16, 8.788, 8.621], [3.597, 10.572, 7.114], [11.287, 4.44, 10.874], [2.689, 4.314, 1.21], [9.046, 4.258, 11.191], [4.739, 11.727, 5.339], [9.346, 3.815, 7.732], [6.353, 10.017, 4.481], [10.499, 9.745, 4.143], [6.948, 1.383, 7.293], [2.105, 7.763, 9.337], [8.886, 1.638, 8.502], [2.624, 6.906, 2.387], [1.296, 0.247, 5.263], [10.691, 1.035, 2.77], [9.73, 11.402, 8.451]]}}, "structure_relaxed_by_dft": {"cubic_cell_side_angstrom": 12.037, "positions_angstrom": {"N": [[0.496, 10.726, 1.191], [1.435, 1.431, 1.236], [3.451, 5.361, 2.357], [1.68, 11.968, 3.578], [4.657, 4.913, 9.57], [3.921, 1.433, 2.619], [1.083, 4.13, 1.718], [2.757, 7.53, 0.726], [2.777, 4.971, 11.637], [10.925, 2.568, 1.91], [1.006, 6.569, 2.868], [0.166, 3.026, 11.352]], "Si": [[3.903, 1.773, 11.06], [10.195, 1.562, 5.009], [4.876, 2.541, 3.624], [6.462, 6.017, 4.005], [10.226, 4.089, 2.499], [7.997, 6.835, 2.466], [6.601, 7.623, 11.035], [6.235, 1.361, 11.564], [0.318, 9.21, 9.894], [11.534, 4.66, 8.574], [10.511, 8.059, 10.776], [6.074, 3.434, 6.728], [6.234, 10.271, 2.151], [1.373, 10.396, 11.697], [3.306, 4.03, 10.268], [5.027, 4.686, 2.68], [2.714, 5.045, 6.718], [7.998, 7.968, 7.458], [1.913, 11.799, 8.244], [11.65, 7.317, 2.157], [7.068, 0.357, 1.53], [3.127, 2.002, 1.199], [0.051, 10.13, 5.752], [5.061, 9.366, 10.697], [6.226, 3.994, 0.687], [5.45, 7.901, 5.007], [11.924, 10.601, 8.074], [2.052, 6.569, 11.459], [0.142, 2.262, 5.959], [6.486, 11.273, 10.384], [2.126, 0.252, 10.517], [9.458, 9.474, 0.421], [9.37, 6.576, 5.972], [8.831, 3.281, 4.099], [8.398, 4.89, 1.231], [0.751, 0.132, 2.134], [3.421, 11.997, 3.424], [8.32, 2.142, 10.707], [1.615, 7.111, 7.119], [8.15, 10.268, 7.225], [0.08, 1.536, 10.396], [8.827, 10.846, 10.555], [11.741, 6.47, 11.963], [0.414, 4.936, 3.083], [10.005, 0.702, 11.309], [11.347, 9.638, 1.907], [9.842, 7.438, 3.761], [7.117, 1.872, 3.331], [0.837, 1.809, 8.123], [3.95, 10.092, 2.25], [8.534, 7.445, 9.639], [2.094, 8.986, 5.741], [1.75, 3.886, 8.497], [7.395, 8.526, 1.045], [11.59, 6.043, 6.72], [3.454, 8.459, 3.891], [6.194, 11.382, 8.047], [8.072, 5.176, 9.338], [7.824, 4.704, 5.608], [7.988, 0.813, 5.235], [4.902, 5.151, 7.825], [9.353, 11.857, 1.293], [5.624, 7.415, 7.322], [4.269, 2.142, 5.816], [0.822, 4.43, 5.357], [6.042, 5.278, 10.619], [3.244, 9.157, 0.266], [8.44, 10.63, 4.996], [0.345, 2.759, 1.016], [4.168, 8.871, 8.601], [3.462, 10.508, 7.022], [11.306, 4.472, 10.875], [2.724, 4.293, 1.205], [9.059, 4.279, 11.173], [4.708, 11.778, 5.423], [9.423, 3.798, 7.851], [6.305, 10.063, 4.478], [10.403, 9.707, 4.118], [7.022, 1.389, 7.294], [2.122, 7.767, 9.325], [8.949, 1.584, 8.515], [2.663, 6.901, 2.384], [0.63, 0.23, 4.915], [10.723, 1.036, 2.771], [9.758, 11.37, 8.46]]}}, "run_times": ["melt and quenches on learned NEPs in LAMMPS, and an anneal on PET-MAD-S 1.6, 6 runs (97 to 104 atoms): 3,717 to 4,444 s each on 4 vCPUs (AMD EPYC).", "r²SCAN+rVV10 relaxation in VASP, 6 runs (97 to 104 atoms): 528 to 1,366 s each on 16 vCPUs (AMD EPYC).", "r²SCAN response to a field in VASP, 2 runs (97 to 104 atoms): 1,667 to 1,901 s each on 16 vCPUs (AMD EPYC).", "r²SCAN+rVV10 force constants in VASP, 2 runs (97 to 104 atoms): 730 to 863 s each on 16 vCPUs (AMD EPYC, Intel Xeon).", "r²SCAN+rVV10 elastic constants in VASP, 6 runs (97 to 104 atoms): 841 to 2,030 s each on 16 vCPUs (AMD EPYC, Intel Xeon).", "HSE06 levels in VASP, 4 runs (97 to 104 atoms): 113 to 334 s each on 16 vCPUs (AMD EPYC).", "r²SCAN optical spectrum in VASP, 4 runs (97 to 104 atoms): 424 to 706 s each on 16 vCPUs (AMD EPYC, Intel Xeon).", "r²SCAN response to a field in VASP, with no result, 2 runs: 99 to 105 s each on 16 vCPUs (AMD EPYC)."]}